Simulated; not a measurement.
{"formula": "NaAlTe2", "space_group": "I4/mcm", "property": "refractive index and optical absorption", "method": {"name": "r²SCAN+rVV10 by independent particles, moved to HSE06's gap, without excitons, local fields, phonons or spin–orbit coupling", "program": "dft", "known_error": "In our tests on 54 crystals with direct gaps over 1.2 eV, it missed the refractive index measured below the gap by 3% on average, while Abbe numbers were about a quarter too high, and absorption near the edge was often only half the measured."}, "notes": ["If p, d or f levels of Te form a band edge, spin–orbit coupling mixes them, which can brighten a weak or forbidden transition, though not one that parity forbids, and can shrink the spread between polarisations.", "The onsets share the error of HSE06's gap. In our tests on 150 semiconductors to which it gave 1 to 4 eV, HSE06 missed the measured gap by 0.3 eV on average, and was up to about 1 eV too narrow in ionic ones.", "Coordinates of k are in the reciprocal axes of the conventional cell.", "The remaining notes are on the crystal's structure and ground state.", "The gap in r²SCAN+rVV10 is typically 20 to 30% too narrow, by our tests."], "values": {"refractive_index_at_long_wavelengths": 2.62, "electronic_permittivity": 6.88, "refractive_index_at_589_nm": 2.86, "refractive_index_at_589_nm_by_polarisation": {"across c": 2.77, "along c": 3.03}, "birefringence_at_long_wavelengths": 0.21, "birefringence_at_589_nm": 0.262, "abbe_number": null, "onset_of_direct_absorption_at_1_per_μm_eV": 2.99, "onset_above_band_gap_eV": 0.97, "onset_of_direct_absorption_at_10_per_μm_eV": 3.38, "direct_absorption_at_589_nm_per_μm": 0, "efficiency_of_an_ideal_solar_cell_0.5_μm_thick_by_direct_absorption_percent": 3.6}, "structure": {"cell": {"a": 8.2, "c": 6.823}, "sites": [["Na", "4a", 0, 0, 0.25], ["Al", "4b", 0, 0.5, 0.25], ["Te", "8h", 0.1738, 0.6738, 0]], "relaxed_in": "r²SCAN+rVV10", "starting_structure": "a calculated one from the Materials Project"}, "ground_state": {"method": "r²SCAN+rVV10", "program": "dft", "energy_above_hull_meV_per_atom": 0, "magnetic_order": "none"}, "notes_on_the_results": {"notes": ["Every transition is moved up by 0.30 eV, which makes the least direct gap 2.04 eV, as in HSE06. That is also its band gap, to within 0.02 eV.", "The transition across r²SCAN+rVV10's least direct gap, at the zone-boundary point k = (1, 0, 0), is forbidden or nearly so: its Kane energy 2|p|²/m is under 0.01 eV. The first transition at that point whose mean Kane energy is 1 eV or more lies 1.62 eV higher.", "Direct absorption that is under 1 per μm, but can still matter in a thick piece, begins at the least direct gap of 2.04 eV.", "Some polarisation reaches 1 per μm at 2.98 eV, and at 3.11 eV all of them do, a spread of 0.13 eV. By axis, it is first reached at 2.98 eV across c and 3.11 eV along c.", "Up to 9 eV, the mean ε₂, smoothed, has a peak of 14 at 4.9 eV.", "The mean index rises by 0.2168 from 656 to 486 nm, for an Abbe number of 8.6, which doesn't count, since the crystal absorbs at or near those wavelengths.", "Sunlight (AM1.5G) offers 14.1 mA/cm² above the band gap of 2.02 eV, of which a film 500 nm thick on a mirror, with no reflection at its front, absorbs 2.3. With only the radiative loss of a perfect absorber with that gap, a film's efficiency would be 3.6%.", "Spin–orbit coupling, which is left out, narrows the band gap by 0.10 eV, but hardly changes the least direct one."]}, "run_times": {"this_property": ["HSE06 single point with band energies (8 atoms, 45 k-points, bands at 6 k-points): 17 s on 16 vCPUs (Intel Xeon).", "r²SCAN+rVV10 single point with independent-particle optics, 2 runs (8 atoms, 72 k-points): 15 s (1 k-point for the optics, 16 empty bands) and 99 s (42 empty bands) on 4 vCPUs (AMD EPYC).", "Together these used 12 vCPU-minutes."]}}